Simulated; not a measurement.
{"formula": "N2O4", "space_group": "P-1", "property": "refractive index and optical absorption", "method": {"name": "r²SCAN+rVV10 by independent particles, moved to HSE06's gap, without excitons, local fields, phonons or spin–orbit coupling", "program": "dft", "known_error": "In our tests on three crystals of molecules or rare-gas atoms the refractive index was 6 to 9% too high, partly because their relaxed cells are denser than the measured ones."}, "notes": ["Local fields, which are strong in a molecule or a molecular ion, would lower the index most along its bonds, and can halve the birefringence.", "The onsets rest on HSE06's gap, which is too narrow in such crystals, and leave out excitons, which lower a real edge and so take back much of that error, or reverse it. In our two tests, that gap lay 0.3 and 0.4 eV above the measured edge of absorption.", "Coordinates of k are in the reciprocal axes of the conventional cell.", "The remaining notes are on the crystal's structure and ground state.", "In a crystal of molecules, the gap in r²SCAN+rVV10 was typically 35 to 45% narrower than by G₀W₀ in our tests."], "caution": "The crystal's structure or ground state is in some doubt; see the notes after the results.", "structure": {"cell": {"a": 3.908, "b": 3.916, "c": 5.077, "alpha": 98.52, "beta": 78.51, "gamma": 82.38}, "sites": [["N", "2i", 0.1129, 0.0257, 0.3324], ["O", "2i", 0.0422, 0.7478, 0.7517], ["O", "2i", 0.3805, 0.8238, 0.2458]], "relaxed_in": "r²SCAN+rVV10", "starting_structure": "a calculated one from the Alexandria database"}, "values": {"refractive_index_at_long_wavelengths": 1.78, "electronic_permittivity": 3.17, "refractive_index_at_589_nm": 1.83, "refractive_index_at_589_nm_by_polarisation": {"at 46° from a": 1.34, "at 30° from c": 1.98, "at 49° from a": 2.08}, "birefringence_at_long_wavelengths": 0.695, "birefringence_at_589_nm": 0.741, "abbe_number": 22, "onset_of_direct_absorption_at_1_per_μm_eV": 4.05, "onset_above_band_gap_eV": 0.04, "onset_of_direct_absorption_at_10_per_μm_eV": 4.92, "direct_absorption_at_589_nm_per_μm": 0, "efficiency_of_an_ideal_solar_cell_0.5_μm_thick_by_direct_absorption_percent": 0.0}, "ground_state": {"method": "r²SCAN+rVV10", "program": "dft", "energy_above_hull_meV_per_atom": 13, "magnetic_order": "none"}, "notes_on_the_results": {"notes": ["Every transition is moved up by 1.25 eV, which makes the least direct gap 4.01 eV, as in HSE06. That is also its band gap.", "The transition across r²SCAN+rVV10's least direct gap, at the zone-boundary point k = (0, 0, 0.5), is weak: its Kane energy 2|p|²/m is 0.21 eV, as a mean over polarisations. The first transition at that point whose mean Kane energy is 1 eV or more lies 0.92 eV higher.", "Some polarisation reaches 1 per μm at 4.02 eV, and at 4.73 eV all of them do, a spread of 0.71 eV.", "Up to 11 eV, the mean ε₂, smoothed, has peaks of 4.6 at 6.4 eV, 7.6 at 7.1 eV and 4.1 at 8.1 eV.", "The remaining notes are on the crystal's structure and ground state.", "The crystal's relaxation moved far from the starting structure.", "The crystal lies 13 meV per atom above another structure of this formula, a measured one (COD 2104473) in space group Im-3."]}, "run_times": {"this_property": ["HSE06 single point with band energies (6 atoms, 144 k-points, bands at 3 k-points): 43 s on 16 vCPUs (AMD EPYC).", "r²SCAN+rVV10 single point with independent-particle optics, 2 runs (6 atoms, 245 k-points): 8 s (1 k-point for the optics, 10 empty bands) and 3.3 min (18 empty bands) on 4 vCPUs (AMD EPYC).", "Together these used 25 vCPU-minutes."]}}